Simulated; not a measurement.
{"formula": "Zn3ScGaO6", "space_group": "R3m", "property": "phonon spectrum", "method": {"name": "harmonic phonons by finite displacements in r²SCAN", "program": "The DFT code for the forces and phonopy 4.13 for the interpolation, with our own scripts for the force constants and sums", "known_error": "In our tests of r²SCAN on insulators without moments, the highest optical frequency at Γ, without any longitudinal shift, was typically 1.3% from the measured one (91 crystals) and the entropy at 298 K 1.2% (62), with nine in ten within about 6 and 4%, but one soft polar mode was 30% too low."}, "notes": ["The force constants are from frozen waves at 4 distinct wavevectors, on a superlattice that is at least 6 Å across.", "The LO–TO splitting is from Born charges and ε∞ found by perturbation theory with r²SCAN.", "The optical frequencies at Γ are without the shift of the longitudinal modes.", "On a superlattice under 10 Å across the displacements may be off by 5% or more, since it has few of the long waves on which they rest.", "The sums over the modes are given whether or not the crystal survives to each temperature, and leave out anharmonicity and thermal expansion.", "An instability between the calculated wavevectors could be missed, as could a weak one to a uniform strain.", "The Debye temperature is that of a Debye spectrum with the same mean frequency, and can lie far from the usual one, which rests on the sound waves.", "The dispersion's lines are in the reciprocal axes of the conventional cell, and run from Γ up to the wave that doubles the primitive cell. A point with * is interpolated, which is least sure for the lowest branches, and can make a real mode imaginary. At ζ = 0 the longitudinal modes have their shift for that direction. On a superlattice under 10 Å across, a low mode with * can be off by half or more, as one was in our test of HfVGe.", "Wavevectors q are in the reciprocal axes of the conventional cell.", "The remaining notes are on the crystal's structure and ground state.", "The gap of an oxide of Zn, Cd, In or tetravalent Sn in r²SCAN is often half the real one."], "values": {"has_imaginary_modes": false, "highest_frequency_cm-1": 695, "optical_frequencies_at_gamma_cm-1": [61, 61, 74, 74, 100, 100, 145, 145, 152, 166, 246, 300, 300, 300, 347, 379, 379, 401, 401, 428, 428, 433, 433, 487, 561, 574, 608, 608, 649, 655], "highest_longitudinal_frequency_at_gamma_cm-1": 676, "frequencies_at_zone_boundary_cm-1": {"q = (0, 0, 3/2)": [30, 30, 43, 43, 81, 81, 84, 87, 99, 99, 145, 145, 220, 226, 300, 300, 306, 379, 379, 401, 401, 428, 428, 433, 433, 445, 557, 569, 599, 608, 608, 654, 676], "q = (0, 1/2, 1)": [94, 113, 123, 129, 136, 140, 167, 182, 194, 206, 239, 250, 269, 300, 338, 347, 349, 350, 404, 437, 440, 441, 454, 470, 483, 494, 525, 541, 558, 568, 578, 621, 680], "q = (1/2, 0, 1/2)": [94, 113, 125, 128, 129, 146, 169, 182, 191, 206, 238, 251, 270, 299, 339, 347, 349, 350, 397, 437, 440, 454, 458, 466, 470, 504, 521, 540, 559, 568, 578, 621, 680]}, "dispersion_cm-1": {"(ζ, 0, 0)": {"ζ = 0": [0, 0, 0, 61, 62, 73, 74, 100, 100, 145, 145, 152, 166, 246, 300, 300, 347, 357, 379, 380, 401, 414, 428, 432, 433, 487, 543, 561, 574, 608, 649, 655, 673], "ζ = 3/4*": [70, 87, 92, 100, 115, 127, 160, 164, 167, 183, 206, 237, 254, 261, 279, 302, 318, 365, 381, 414, 419, 433, 442, 451, 453, 497, 525, 553, 573, 593, 614, 618, 694], "ζ = 3/2": [94, 113, 123, 129, 136, 140, 167, 182, 194, 206, 239, 250, 269, 300, 338, 347, 349, 350, 404, 437, 440, 441, 454, 470, 483, 494, 525, 541, 558, 568, 578, 621, 680]}, "(ζ, ζ, 0)": {"ζ = 0": [0, 0, 0, 61, 62, 73, 74, 100, 100, 145, 145, 152, 166, 246, 300, 300, 347, 357, 379, 380, 401, 414, 428, 432, 433, 487, 543, 561, 574, 608, 649, 655, 673], "ζ = 1/3*": [109, 125, 151, 153, 163, 164, 180, 193, 215, 232, 265, 266, 292, 318, 332, 335, 346, 390, 393, 401, 449, 470, 477, 489, 490, 502, 504, 514, 528, 548, 556, 651, 653], "ζ = 1/2": [94, 113, 123, 129, 136, 140, 167, 182, 194, 206, 239, 250, 269, 300, 338, 347, 349, 350, 404, 437, 440, 441, 454, 470, 483, 494, 525, 541, 558, 568, 578, 621, 680]}, "(0, 0, ζ)": {"ζ = 0": [0, 0, 0, 61, 61, 73, 73, 100, 100, 145, 145, 160, 166, 249, 300, 300, 304, 379, 379, 401, 401, 428, 428, 433, 433, 445, 557, 569, 599, 608, 608, 654, 676], "ζ = 3/4*": [18, 18, 43, 53, 53, 78, 78, 99, 99, 126, 145, 145, 196, 242, 300, 300, 305, 379, 379, 401, 401, 428, 428, 433, 433, 445, 557, 569, 599, 608, 608, 654, 676], "ζ = 3/2": [30, 30, 43, 43, 81, 81, 84, 87, 99, 99, 145, 145, 220, 226, 300, 300, 306, 379, 379, 401, 401, 428, 428, 433, 433, 445, 557, 569, 599, 608, 608, 654, 676]}}, "density_of_states": {"bin_width_cm-1": 40, "percent_of_modes": [0, 2, 8, 10, 8, 7, 6, 6, 6, 5, 8, 10, 6, 7, 5, 4, 2, 2]}, "mean_frequency_cm-1": 346, "mean_frequency_by_element_cm-1": {"Zn": 187, "Sc": 268, "Ga": 251, "O": 453}, "debye_temperature_of_the_mean_frequency_K": 663, "widest_gap_cm-1": 0, "zero_point_energy_meV_per_atom": 64.3, "vibrational_free_energy_meV_per_atom": {"50 K": 64, "100 K": 63, "200 K": 54, "298 K": 38, "600 K": -49, "1000 K": -219}, "vibrational_entropy_J_per_K_mol_atoms": {"50 K": 1.1, "100 K": 4.5, "200 K": 12.4, "298 K": 19.4, "600 K": 34.5, "1000 K": 46.7}, "isochoric_heat_capacity_J_per_K_mol_atoms": {"50 K": 2.7, "100 K": 7.7, "200 K": 15.3, "298 K": 19.4, "600 K": 23.3, "1000 K": 24.3}, "isochoric_specific_heat_at_298_K_J_per_g_K": 0.524, "mean_on_site_force_constant_N_per_m": {"Zn": 175, "Sc": 227, "Ga": 333, "O": 211}, "rms_displacement_along_one_axis_at_298_K_Å": {"Zn": 0.082, "Sc": 0.07, "Ga": 0.068, "O": 0.077}, "rms_displacement_along_one_axis_at_0_K_Å": {"Zn": 0.042, "Sc": 0.042, "Ga": 0.036, "O": 0.053}, "rms_displacement_by_axis_at_298_K_Å": {"Zn": {"c": 0.081, "perpendicular to c": 0.082}, "Sc": {"c": 0.082, "perpendicular to c": 0.062}, "Ga": {"c": 0.077, "perpendicular to c": 0.064}, "O": {"c": 0.079, "perpendicular to c": 0.076}}}, "structure": {"cell": {"a": 3.256, "c": 41.267}, "sites": [["Zn", "3a", 0, 0, 0], ["Zn", "3a", 0, 0, 0.1263], ["Zn", "3a", 0, 0, 0.5225], ["Sc", "3a", 0, 0, 0.2613], ["Ga", "3a", 0, 0, 0.3965], ["O", "3a", 0, 0, 0.0633], ["O", "3a", 0, 0, 0.174], ["O", "3a", 0, 0, 0.3487], ["O", "3a", 0, 0, 0.4445], ["O", "3a", 0, 0, 0.57], ["O", "3a", 0, 0, 0.9527]], "relaxed_in": "r²SCAN", "starting_structure": "a calculated one, made by putting other elements into a structure from the Materials Project or the Crystallography Open Database and relaxing it with the learned potential PET-OMat"}, "ground_state": {"method": "r²SCAN", "program": "dft", "energy_above_hull_meV_per_atom": 24, "magnetic_order": "none"}, "notes_on_the_results": {"notes": ["The zone's boundary is listed only where a wave doubles the cell. The softest mode there has 54% of its kinetic energy on Zn, 26% on Ga and 19% on O, and moves the atoms mostly perpendicular to c.", "The spectrum has no gap wider than 6 cm⁻¹."]}, "run_times": {"this_property": ["r²SCAN single point, 23 runs (11 atoms, 200 k-points): 16 to 34 s each on 4 vCPUs (AMD EPYC), summing to 12 min.", "r²SCAN single point, 55 runs (22 atoms, 100 k-points): 10 to 38 s each on 16 vCPUs, summing to 15 min.", "r²SCAN DFPT permittivity and Born charges with their ground state (11 atoms, 128 k-points, further k-points of its own for the field's response): 39 s on 4 vCPUs (Intel Xeon 6975P-C).", "phonopy, phonon spectrum and thermal properties from given force constants (11 atoms): 3 s on 4 vCPUs (AMD EPYC).", "phonopy, phonon density of states from given force constants (11 atoms): 2 s on 4 vCPUs (AMD EPYC).", "phonopy, phonon dispersion from given force constants (11 atoms): 2 s on 4 vCPUs (AMD EPYC).", "Together these used 4.8 vCPU-hours."]}}